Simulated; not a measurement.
{"formula": "K2Zn2AsP", "space_group": "P-6m2", "property": "relaxed structure and formation energy", "method": {"name": "r²SCAN+rVV10", "program": "dft"}, "notes": ["A learned potential took the relaxation's first steps, and DFT finished it. No distortion of lower symmetry was looked for, except any that an order of spins or orbitals brings, so the crystal may be unstable against one.", "The hull is built from a list of measured and predicted phases of these elements, in the same method. Most of those were relaxed by a learned potential and then loosely by DFT, which in a few left the potential's cell as it was.", "A label such as Zn1 counts that element's sites, in the structure's order.", "The formation energy is relative to bcc K, hcp Zn, grey As and black P (measured enthalpies usually start from red P or else from white P, which lies higher).", "Our list of phases has no other structure of this formula, so none was compared."], "caution": "Some of these results are doubtful; see the notes after them.", "structure": {"cell": {"a": 4.126, "c": 10.062}, "sites": [["K", "2g", 0, 0, 0.247], ["Zn", "1c", "1/3", "2/3", 0], ["Zn", "1f", "2/3", "1/3", 0.5], ["As", "1d", "1/3", "2/3", 0.5], ["P", "1e", "2/3", "1/3", 0]], "relaxed_in": "r²SCAN+rVV10", "before_relaxation": {"source": "a calculated one from the Open Quantum Materials Database", "space_group": "P-6m2", "cell": {"a": 4.178, "c": 10.308}, "sites": [["K", "2g", 0, 0, 0.2472], ["Zn", "1c", "1/3", "2/3", 0], ["Zn", "1f", "2/3", "1/3", 0.5], ["As", "1d", "1/3", "2/3", 0.5], ["P", "1e", "2/3", "1/3", 0]]}}, "values": {"formation_energy_eV_per_atom": -0.58, "energy_above_hull_meV_per_atom": 7, "cohesive_energy_eV_per_atom": 2.55, "band_gap_eV": 1.02, "gap_is_direct": true, "least_direct_gap_eV": 1.02, "density_g_per_cm3": 3.52, "volume_Å3_per_atom": 24.72, "magnetic_order": "none", "dimensions_of_bonding": 3, "is_polar": false, "nearest_neighbours_Å": {"Zn–As": 2.38, "Zn–P": 2.38, "K–Zn": 3.44}, "neighbours": {"K": "6 Zn (3 at 3.44 and 3 at 3.49 Å), 3 P at 3.44 Å, 3 As at 3.49 Å and 6 K at 4.13 Å", "Zn1": "3 P at 2.38 Å and 6 K at 3.44 Å [ZnP₃ trigonal plane]", "Zn2": "3 As at 2.38 Å and 6 K at 3.49 Å [ZnAs₃ trigonal plane]", "As": "3 Zn at 2.38 Å and 6 K at 3.49 Å [AsZn₃K₆ tricapped trigonal prism]", "P": "3 Zn at 2.38 Å and 6 K at 3.44 Å [PZn₃K₆ tricapped trigonal prism]"}, "lowest_mixture_of_other_formulas": [{"formula": "KZnAs", "space_group": "P6_3/mmc", "share_of_atoms": 0.5, "formation_energy_eV_per_atom": -0.592, "structure_is_from": "the Materials Project"}, {"formula": "KZnP", "space_group": "P6_3/mmc", "share_of_atoms": 0.5, "formation_energy_eV_per_atom": -0.582, "structure_is_from": "the Materials Project"}], "energy_above_that_mixture_meV_per_atom": 7}, "notes_on_the_results": {"notes": ["Through its 3 P, Zn1 shares corners with 6 Zn (Zn–P–Zn 120°). Through its 3 As, Zn2 shares corners with 6 Zn (Zn–As–Zn 120°). That count leaves out K.", "No moments survive from a start with parallel spins.", "The band gap is direct, at Γ.", "At its size, the gap in r²SCAN+rVV10 is typically 20 to 40% too narrow, by our tests, and can be under half the real one."], "on_the_method": {"known_error": "On compounds with a large volume per atom in our tests, it missed measured formation enthalpies by 0.06 eV per atom and volumes by 1.7% on average. Its competing phases and elements may have used any of our builds. Put on one zero, their energies agreed within 0.13 meV per atom in nine of ten, but about one magnetic run in fifty ended in another state."}}, "run_times": {"relaxation_and_ground_state": ["The learned potential PET-MAD, first guess at the structure, which DFT may not use (6 atoms): 13 s on 4 vCPUs (AMD EPYC).", "r²SCAN+rVV10 single point, 2 runs (6 atoms): 10 s (108 k-points, spin-polarised) and 13 s (324 k-points) on 4 vCPUs (Intel Xeon).", "r²SCAN+rVV10 relaxation (6 atoms, 147 k-points, 5 steps): 13 s on 4 vCPUs (Intel Xeon).", "r²SCAN+rVV10 single point with band energies, 2 runs (6 atoms, 108 k-points): 8 s (bands at 3 k-points) and 12 s (bands at 48 k-points) on 4 vCPUs (Intel Xeon).", "Together these used 4.6 vCPU-minutes."]}}